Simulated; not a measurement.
{"formula": "Pb3O4", "space_group": "P4_2/mbc", "property": "Bader charges", "method": {"name": "r²SCAN, with Bader's analysis of the density", "program": "our DFT code", "known_error": "In our tests on over 100 crystals, our DFT code's and VASP's mean charges of an element differed by 0.01 e in the median, and by about 0.3 e at most, in perchlorates, where our DFT code's match a calculation with all the electrons."}, "notes": ["Sites are numbered by element in the order of the structure's list, and are given only where an element's atoms differ by 0.05 e or more.", "A Bader charge is not an oxidation state: in a salt it's usually smaller, and in an alloy it also counts how the atoms share the space.", "Our own script averages the atoms' charges, and gives any maximum of the density on a bond between two like atoms of a non-metal or metalloid to those atoms.", "The values leave out spin–orbit coupling.", "The remaining notes are on the crystal's structure and ground state.", "The gap in r²SCAN is typically 20 to 30% too narrow, by our tests."], "structure": {"cell": {"a": 8.903, "c": 6.629}, "sites": [["Pb", "4d", 0, 0.5, 0.25], ["Pb", "8h", 0.1453, 0.1641, 0], ["O", "8g", 0.329, 0.829, 0.25], ["O", "8h", 0.0946, 0.6341, 0]], "relaxed_in": "r²SCAN", "starting_structure": "a measured one from the Crystallography Open Database"}, "values": {"mean_charges_e": {"Pb": 1.57, "O": -1.17}, "charges_of_unlike_sites_e": {"Pb1": 2.1, "Pb2": 1.3}, "mean_basin_volumes_Å3": {"Pb": 23.4, "O": 15.3}}, "ground_state": {"method": "r²SCAN", "program": "our DFT code", "energy_above_hull_meV_per_atom": 0, "magnetic_order": "none"}, "notes_on_the_results": {"notes": ["The remaining notes are on the crystal's structure and ground state.", "The crystal's relaxation began in space group Pbam with 28 atoms in the primitive cell, and ended within 0.03 Å of the higher symmetry of space group P4_2/mbc."]}, "run_times": {"this_property": ["Our DFT code, r²SCAN single point with Bader charges (28 atoms, 72 k-points): 15 s on 16 vCPUs (Intel Xeon)."]}}